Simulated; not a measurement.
{"formula": "Na3CrH6", "space_group": "R-3", "property": "orbital make-up of the electronic states", "method": {"name": "r²SCAN, with Löwdin's projections of the states", "program": "our DFT code", "known_error": "In our tests on 61 crystals, our DFT code and VASP agreed within 0.05 eV on a centre and 1 point on a share nine times in ten, but another choice of orbitals often changes a share by 10 to 60% of itself, and typically moves a centre by 0.1 eV, or by 0.3 for an early metal's d and 0.7 for a metal's p."}, "notes": ["Our DFT code projects the states on free atoms' orbitals, made orthogonal by Löwdin's method, and our own script averages over energy, so counts and shares are approximate.", "A shell's centre is the mean energy of the middle 80% of its filled states, over all its element's atoms, and its marks are the means around their 10% and 90% points. Its count includes its share of the bonds, so a formally empty shell has one too.", "Energies are from the valence-band top, and states are counted down to −12 eV, or −17 for Cr 3d. A shell may have gaps between its marks, so its centre is a mean and needn't be a level. Weight in a distant band can pull a mark far out, and the centre too.", "The shares of the highest filled and the lowest empty state are means over any states that are degenerate with them. Those within 0.3 eV can differ, since a flatter band nearby can outweigh that state.", "The rest of the states lies in shells that aren't named, such as most elements' outer s, or in no orbital, as between the atoms. Most metals' empty p shells aren't projected on, so their neighbours' counts and shares take in part of that weight.", "The remaining notes are on the crystal's structure and ground state.", "r²SCAN can choose the wrong magnetic order, or give one to a crystal that really has none."], "caution": "The crystal's structure or ground state is in some doubt; see the notes after the results.", "structure": {"cell": {"a": 5.437, "c": 13.126}, "sites": [["Na", "3a", 0, 0, 0], ["Na", "6c", 0, 0, 0.2545], ["Cr", "3b", 0, 0, 0.5], ["H", "18f", 0.0473, 0.4485, 0.242]], "relaxed_in": "r²SCAN", "starting_structure": "a calculated one, made by putting other elements into a structure from the Materials Project or the Crystallography Open Database and relaxing it with the learned potential PET-OMat"}, "values": {"filled_shells": {"Cr 3d": {"electrons_per_atom": 4.9, "centre_eV": -0.68, "lower_mark_eV": -2.2, "upper_mark_eV": 0.0}, "H 1s": {"electrons_per_atom": 1.4, "centre_eV": -1.81, "lower_mark_eV": -3.9, "upper_mark_eV": -0.9}}, "shares_within_0.3_eV_of_the_valence_band_top_percent": {"Cr 3d": 98, "H 1s": 1}, "shares_within_0.3_eV_of_the_conduction_band_bottom_percent": {"Cr 3d": 71, "H 1s": 4, "the rest": 25}, "shares_of_the_highest_filled_state_percent": {"Cr 3d": 100}, "shares_of_the_lowest_empty_state_percent": {"Cr 3d": 71, "the rest": 29}, "other_spins_edge_below_the_valence_band_top_eV": 0.65, "other_spins_edge_above_the_conduction_band_bottom_eV": 0.16, "top_and_bottom_have_opposite_spins": true}, "ground_state": {"method": "r²SCAN", "program": "our DFT code", "energy_above_hull_meV_per_atom": 0, "magnetic_order": "ferromagnetic", "kind_of_order_is_decided_in_this_method": false}, "notes_on_the_results": {"notes": ["The remaining notes are on the crystal's structure and ground state.", "The magnetic order is undecided, since the lowest states are too close to rank with confidence.", "The gap depends on the order: in r²SCAN and on the same k-points, another state, with opposed spins and no net moment, has a gap that is 0.20 eV wider.", "Without a U, the gap in r²SCAN of a compound with moments on an open d shell can be several times too narrow."]}, "run_times": {"this_property": ["Our DFT code, r²SCAN single point with density of states (10 atoms, 6×6×6 k-mesh, 13×13×13 k-mesh for the density of states, spin-polarised): 17 s on 16 vCPUs (AMD EPYC)."]}}